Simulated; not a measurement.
{"formula": "AgGaTe2", "space_group": "I-42d", "property": "an insulator's onset of absorption, refractive index and limiting solar efficiency", "method": {"name": "an absorption spectrum, starting from the crystal as relaxed in r²SCAN+rVV10", "program": "dft", "settings": {"gap": "own", "wavelength": 589, "thickness": 500}, "run_in": "r²SCAN+rVV10", "by_quantity": ["optical gap: r²SCAN+rVV10 with independent particles and r²SCAN+rVV10's gap, where absorption reaches 1 per μm", "birefringence: r²SCAN+rVV10 with independent particles and r²SCAN+rVV10's gap, at long wavelengths; in size", "electronic permittivity: r²SCAN+rVV10 with independent particles and r²SCAN+rVV10's gap; a mean over directions", "refractive index: r²SCAN+rVV10 with independent particles and r²SCAN+rVV10's gap, at long wavelengths; a mean over directions"], "in_general": "Direct transitions are summed as independent particles, usually on r²SCAN's bands, and all are moved by one shift, to the chosen method's least direct gap. Excitons, local fields, phonons and spin–orbit coupling are left out. Abbe numbers are typically a quarter too high, and absorption near the edge is often only half the measured. The DFT code gives the shifted dielectric function and the gap's transitions, from few k-points, since it interpolates by k·p theory. Our own scripts work out the absorption, indices, Kane energy and a film's limiting efficiency under NREL's ASTM G173 spectrum."}, "notes": ["If p, d or f levels of Te form a band edge, spin–orbit coupling mixes them, which can shrink the spread between polarisations."], "values": {"photon_energy_at_which_absorption_reaches_1_per_μm_in_eV": 0.98, "height_of_the_onset_of_absorption_above_the_band_gap_in_eV": 0.21, "Kane_energy_of_the_transition_across_the_least_direct_gap_in_eV": 3.41, "spread_of_the_onset_of_absorption_between_polarisations_in_eV": 0.16, "absorption_coefficient_at_589_nm_in_per_μm": 30.54, "limiting_solar_efficiency_of_a_film_500_nm_thick_in_%": 22.3, "refractive_index_at_589_nm": 3.71, "refractive_index_at_589_nm_if_that_lies_below_the_direct_gap": null, "long-wave_refractive_index_by_independent_particles": 3.22, "electronic_permittivity_by_independent_particles": 10.37, "birefringence_at_589_nm": 0.473, "birefringence_at_589_nm_if_that_lies_below_the_direct_gap": null, "long-wave_birefringence_by_independent_particles": 0.006, "Abbe_number": null}, "structure": {"cell": {"a": 6.327, "c": 12.05}, "sites": [["Ag", "4a", 0, 0, 0], ["Ga", "4b", 0, 0, 0.5], ["Te", "8d", 0.2684, 0.25, 0.125]], "relaxed_in": "r²SCAN+rVV10", "starting_structure": "a measured one from the Crystallography Open Database"}, "notes_on_the_results": {"notes": ["Optical spectrum by independent particles, in the DFT code with r²SCAN+rVV10, without excitons, local fields, phonons or spin–orbit coupling. The least direct gap is the same as in r²SCAN+rVV10, 0.78 eV. That is also its band gap.", "The transition across r²SCAN+rVV10's least direct gap, at Γ, is allowed: its Kane energy 2|p|²/m is 3.41 eV, as a mean over polarisations (0.00 across c and 10 along c).", "Averaged over polarisations, absorption reaches 1 per μm (10⁴ cm⁻¹) at 0.98 eV, which is 0.21 eV above the band gap of 0.78 eV, and 10 per μm at 1.80 eV. At 589 nm (2.10 eV) it is 31 per μm.", "Some polarisation reaches 1 per μm at 0.85 eV, and at 1.01 eV all of them do, a spread of 0.16 eV. By axis, it is first reached at 1.01 eV across c and 0.85 eV along c.", "Up to 8 eV, the mean ε₂ has peaks of 10 at 2.2 eV and 13 at 4.6 eV.", "With the ions held, the mean permittivity is 10.37 in the static limit, for a long-wave index of 3.22 and a birefringence of 0.006. At 589 nm the mean refractive index is 3.71 (3.86 across c and 3.39 along c), with a birefringence of 0.473. That photon's energy lies above the direct gap, so the index there is the real part of a complex one, and can change fast with the wavelength. The mean index doesn't rise from 656 nm to 486, where it is 4.09 and 2.88, so it has no Abbe number.", "Sunlight (AM1.5G) offers 55.9 mA/cm² above the band gap of 0.78 eV, of which a film 500 nm thick on a mirror, with no reflection at its front, absorbs 49.0. With only the radiative loss of a perfect absorber with that gap, the film's efficiency would be 22.3%."]}, "run_times": {"this_calculation": ["r²SCAN+rVV10 single point with independent-particle optics, 2 runs (8 atoms, 147 k-points): 36 s (1 k-point for the optics, 14 empty bands) and 2.1 min (43 empty bands) on 4 vCPUs (AMD EPYC)."]}}